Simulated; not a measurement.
{"formula": "KTcH2F8", "space_group": "P-1", "property": "refractive index and optical absorption", "method": {"name": "r²SCAN+rVV10 by independent particles, moved to HSE06's gap, without excitons, local fields, phonons or spin–orbit coupling", "program": "dft", "known_error": "We have no test on magnets, and in our tests on 54 other crystals with direct gaps over 1.2 eV, it missed the refractive index measured below the gap by 3% on average."}, "notes": ["The onsets share the error of HSE06's gap. In our one test on a magnet of a 4d or 5d metal HSE06's gap was about 2 eV wider than the measured one, and in 44 magnetic insulators of 3d metals it missed by 0.7 eV on average.", "Coordinates of k are in the reciprocal axes of the conventional cell.", "The remaining notes are on the crystal's structure and ground state.", "Without a U, the gap in r²SCAN+rVV10 of a compound with moments on an open d shell can be several times too narrow.", "r²SCAN+rVV10 can choose the wrong magnetic order, or give one to a crystal that really has none."], "caution": "Some of these results are doubtful; see the notes after them.", "values": {"refractive_index_at_long_wavelengths": 1.55, "electronic_permittivity": 2.42, "refractive_index_at_589_nm": 1.64, "refractive_index_at_589_nm_by_polarisation": {"at 31° from c": 1.52, "at 51° from a": 1.64, "at 26° from b": 1.76}, "birefringence_at_long_wavelengths": 0.121, "birefringence_at_589_nm": 0.238, "abbe_number": null, "onset_of_direct_absorption_at_1_per_μm_eV": 2.4, "onset_above_band_gap_eV": 0.03, "onset_of_direct_absorption_at_10_per_μm_eV": 2.4, "direct_absorption_at_589_nm_per_μm": 0, "efficiency_of_an_ideal_solar_cell_0.5_μm_thick_by_direct_absorption_percent": 2.9}, "structure": {"cell": {"a": 4.732, "b": 4.843, "c": 7.547, "alpha": 91.95, "beta": 97.65, "gamma": 110.52}, "sites": [["K", "1a", 0, 0, 0], ["Tc", "1b", 0, 0, 0.5], ["H", "2i", 0.3272, 0.5481, 0.8094], ["F", "2i", 0.2175, 0.2335, 0.3379], ["F", "2i", 0.2355, 0.768, 0.5001], ["F", "2i", 0.2671, 0.2453, 0.7073], ["F", "2i", 0.3488, 0.694, 0.9042]], "relaxed_in": "r²SCAN+rVV10", "starting_structure": "a calculated one from the Alexandria database"}, "ground_state": {"method": "r²SCAN+rVV10", "program": "dft", "energy_above_hull_meV_per_atom": 29, "magnetic_order": "ferromagnetic", "kind_of_order_is_decided_in_this_method": false}, "notes_on_the_results": {"notes": ["Every transition is moved up by 1.66 eV, which makes the least direct gap 2.40 eV, as in HSE06. The band gap in HSE06 is 2.37 eV, and without phonons nothing is absorbed between the two.", "The transition across r²SCAN+rVV10's least direct gap, at the zone-boundary point k = (0.5, 0, −0.5), is forbidden or nearly so: its Kane energy 2|p|²/m is under 0.01 eV. No transition at that point up to 3.0 eV higher has a mean Kane energy of 1 eV. But absorption is strong just above that gap, so the transition across the least direct gap doesn't describe the edge.", "Some polarisation reaches 1 per μm at 2.40 eV, but from 2.52 to 5.15 eV none does, and only at 5.85 eV do they all. The first polarisation lies at 18° from b and the last at 49° from c, 79° apart. In between, the strongest absorption falls back to 0.00 per μm, at 2.83 eV.", "Up to 9 eV, the mean ε₂, smoothed by 0.1 eV, has peaks of 1.3 at 5.8 eV, 2.7 at 7.0 eV and 0.39 at 8.3 eV.", "The mean index doesn't rise from 656 nm to 486, where it is 1.60 and 1.34, so it has no Abbe number.", "Sunlight (AM1.5G) offers 7.9 mA/cm² above the band gap of 2.37 eV, of which a film 500 nm thick on a mirror, with no reflection at its front, absorbs 1.5. With only the radiative loss of a perfect absorber with that gap, a film's efficiency would be 2.9%. That is as uncertain as the absorption near the edge.", "The shift exceeds the gap that it corrects, so the strength of the absorption near the edge is uncertain. Where that absorption is strong, the index is uncertain too, even at long wavelengths. In a magnet one shift for all transitions is crude, and those within an ion's own shell, which colour many such crystals, are missing. Local fields would lower the index and the absorption most for light polarised perpendicular to its layers. In our tests on four layered semiconductors, that index less the one within the layers was 0.2 to 0.6 too high, so a large birefringence may be half the real one, and a small one many times too small or of the wrong sign.", "A weaker band lies below the main absorption, and the onset at 1 per μm may be either's.", "The remaining notes are on the crystal's structure and ground state.", "The magnetic order is undecided, since the lowest states are too close to rank with confidence."]}, "run_times": {"this_property": ["HSE06 single point with band energies (12 atoms, 48 k-points, bands at 6 k-points, spin-polarised): 31 s on 16 vCPUs (Intel Xeon).", "r²SCAN+rVV10 single point with independent-particle optics (12 atoms, 252 k-points, 126-point k-mesh for the optics, 83 bands, k·p interpolation between the k-points, spin-polarised): 51 s on 16 vCPUs (AMD EPYC).", "r²SCAN+rVV10 single point with independent-particle optics (12 atoms, 252 k-points, 1 k-point for the optics, 21 empty bands, spin-polarised): 41 s on 16 vCPUs (Intel Xeon).", "Together these used 33 vCPU-minutes."]}}